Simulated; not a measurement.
{"formula": "LiMgPaS4", "space_group": "Imma", "property": "refractive index and optical absorption", "method": {"name": "r²SCAN by independent particles, moved to HSE06's gap, without excitons, local fields, phonons or spin–orbit coupling", "program": "dft", "known_error": "In our tests on 54 crystals with direct gaps over 1.2 eV, it missed the refractive index measured below the gap by 3% on average, while Abbe numbers were about a quarter too high, and absorption near the edge was often only half the measured."}, "notes": ["If p, d or f levels of Pa form a band edge, spin–orbit coupling mixes them, which can brighten a weak or forbidden transition, though not one that parity forbids. r²SCAN misplaces the f levels of Pa, so the transitions from or to them are unreliable.", "The onsets share the error of HSE06's gap. In our three tests on gaps that end in an empty f level, HSE06 without spin–orbit coupling lay 0 to 1.1 eV above the measured optical gap.", "Coordinates of k are in the reciprocal axes of the conventional cell.", "The remaining notes are on the crystal's structure and ground state.", "Few compounds of Pa have been made, so a missing competing phase is likelier than usual.", "The gap in r²SCAN is typically 20 to 30% too narrow, by our tests.", "With spin–orbit coupling a gap in r²SCAN is usually too narrow, so it needn't be nearer the real one than the gap without."], "caution": "Some of these results are doubtful; see the notes after them.", "values": {"refractive_index_at_long_wavelengths": 2.31, "electronic_permittivity": 5.34, "refractive_index_at_589_nm": 2.45, "refractive_index_at_589_nm_by_polarisation": {"along a": 2.31, "along b": 2.52, "along c": 2.52}, "birefringence_at_long_wavelengths": 0.176, "birefringence_at_589_nm": 0.21, "abbe_number": 11, "onset_of_direct_absorption_at_1_per_μm_eV": 3.09, "onset_above_band_gap_eV": 0.16, "onset_of_direct_absorption_at_10_per_μm_eV": 3.28, "direct_absorption_at_589_nm_per_μm": 0, "efficiency_of_an_ideal_solar_cell_0.5_μm_thick_by_direct_absorption_percent": 3.5}, "structure": {"cell": {"a": 7.518, "b": 8.133, "c": 10.457}, "sites": [["Li", "4e", 0, 0.25, 0.6521], ["Mg", "4c", 0.25, 0.25, 0.25], ["Pa", "4a", 0, 0, 0], ["S", "8h", 0, 0.0288, 0.2464], ["S", "8i", 0.2332, 0.25, 0.9953]], "relaxed_in": "r²SCAN", "starting_structure": "a calculated one from the Alexandria database"}, "ground_state": {"method": "r²SCAN", "program": "dft", "energy_above_hull_meV_per_atom": 15, "magnetic_order": "none"}, "notes_on_the_results": {"notes": ["Every transition is moved up by 0.93 eV, which makes the least direct gap 2.99 eV, as in HSE06. The band gap in HSE06 is 2.93 eV, and without phonons nothing is absorbed between the two.", "The transition across r²SCAN's least direct gap, at the zone-boundary point k = (0, 0, 1), is forbidden or nearly so: its Kane energy 2|p|²/m is under 0.01 eV. The first transition at that point whose mean Kane energy is 1 eV or more lies 1.99 eV higher.", "The polarisations' onsets lie close together: their spread, from where one reaches 1 per μm to where all do, is 0.05 eV.", "Up to 10 eV, the mean ε₂, smoothed by 0.1 eV, has peaks of 5.9 at 5.9 eV, 5.6 at 6.6 eV and 6.9 at 9.0 eV.", "Sunlight (AM1.5G) offers 2.3 mA/cm² above the band gap of 2.93 eV, of which a film 500 nm thick on a mirror, with no reflection at its front, absorbs 1.5 by direct transitions. With only the radiative loss of a perfect absorber with that gap, a film's efficiency would be 3.5%.", "Spin–orbit coupling, which is left out, narrows the least direct gap by 0.20 eV, and may move the onsets by as much."]}, "run_times": {"this_property": ["HSE06 single point with band energies (14 atoms, 3×3×3 k-mesh, bands at 9 k-points): 2.5 min on 16 vCPUs (Intel Xeon).", "r²SCAN single point with independent-particle optics (14 atoms, 72 k-points, 36-point k-mesh for the optics, 134 bands, k·p interpolation between the k-points): 2.3 min on 4 vCPUs (Intel Xeon).", "r²SCAN single point with independent-particle optics (14 atoms, 72 k-points, 1 k-point for the optics, 48 empty bands): 34 s on 4 vCPUs (Intel Xeon).", "Together these used 52 vCPU-minutes."]}}